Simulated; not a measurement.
{"formula": "Fe2CuGa", "space_group": "I4/mmm", "property": "magnetic ground state among collinear orders", "method": {"name": "r²SCAN", "program": "dft", "known_error": "On metals of V to Ni other than oxides and halides in our tests, it told rightly whether a magnet has a net moment or is an antiferromagnet in 82 of 96, made strong magnets' net moments 14% too large on average, and gave moments to 13 of 22 that have no magnetic order. Its competing phases and elements may have used any of our builds. Put on one zero, their energies agreed within 0.13 meV per atom in nine of ten, but about one magnetic run in fifty ended in another state."}, "notes": ["The moments are spins alone, and a site's is that within a sphere whose radius is about 0.4 of its atom's shortest bond.", "Moments that are too large can reverse the polarisation's sign, as they do in iron.", "r²SCAN puts the magnetic metals Cr, Fe and Co too low in energy beside many of their compounds, so one that has been made can seem unstable, most of all where that element is among its competing phases.", "In our tests r²SCAN made most magnetic metals' net moments too large, a few by over half. A weak moment can be several times too large, and even a large one may not be real."], "caution": "Some of these results are doubtful; see the notes after them.", "values": {"magnetic_order": "ferromagnetic", "kind_of_order_is_decided_in_this_method": true, "net_moment_μB_per_formula_unit": 5.1, "magnetisation_T": 1.22, "site_moments_μB": {"Fe": 2.71, "Ga": -0.1}, "spin_polarisation_at_fermi_level_percent": -26, "list_of_orders": [{"order": "parallel spins", "energy_meV_per_magnetic_atom": 0}, {"order": "spins opposed in none of the Fe–Fe pairs at 2.51 Å and half at 3.87 Å", "energy_meV_per_magnetic_atom": 34}, {"order": "spins opposed in none of the Fe–Fe pairs at 2.51 Å and all at 3.87 Å", "energy_meV_per_magnetic_atom": 67}, {"order": "spins opposed in half of the Fe–Fe pairs at 2.51 Å and half at 3.87 Å", "energy_meV_per_magnetic_atom": 243}, {"order": "spins opposed in all of the Fe–Fe pairs at 2.51 Å and none at 3.87 Å", "energy_meV_per_magnetic_atom": 503}]}, "measured": ["Measured on Fe2CuGa (F-43m): saturation moment per atom 0.85 μB (polycrystal, 5 K, SQUID magnetometry at 5 T).", "Measured on Fe2CuGa (F-43m): saturation moment per atom 0.9 μB (polycrystal, 5 K, SQUID magnetometry at 5 T)."], "structure": {"cell": {"a": 3.551, "c": 7.732}, "sites": [["Fe", "4d", 0, 0.5, 0.25], ["Cu", "2a", 0, 0, 0], ["Ga", "2b", 0, 0, 0.5]], "relaxed_in": "r²SCAN", "starting_structure": "a calculated one from the Alexandria database"}, "ground_state": {"method": "r²SCAN", "program": "dft", "energy_above_hull_meV_per_atom": 50}, "notes_on_the_results": {"notes": ["By their coarse meshes of k-points, the list's energies can be several meV off.", "The polarisation is averaged over about 0.1 eV, and is negative since it favours the minority spin.", "This is the lowest state found from 12 collinear starts. The list's distances and energies, per Fe, are from rougher runs with fewer k-points, on the structure relaxed from parallel spins. With the two compared states relaxed and with the full k-points, the best other state of short period (spins opposed in none of the pairs at 2.51 Å and all at 3.87 Å) lies 63 meV per Fe higher. An order that turns over less often, as with two layers up and two down, or unevenly, as with one spin in four, lies closer to parallel spins, at +34 meV per Fe in the rougher runs, but isn't counted as the best other state. The list leaves out further states, from +255 up."]}}